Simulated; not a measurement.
{"formula": "TiFeP", "space_group": "Pnma", "property": "phonon-limited electrical resistivity", "method": {"name": "An attempt at harmonic phonons and their coupling to each spin's electrons by linear response in PBEsol, without spin–orbit coupling", "program": "dft", "known_error": "It leaves out magnons and disorder of the spins, and in our tests it gave 0.24 to 0.79 times the measured resistivities of seven magnets that are ordered at 300 K, and Fe's current a polarisation of 21%, against 77% measured in a film (arXiv:2412.20531)."}, "notes": ["It's in PBEsol since we don't run r²SCAN's linear response on magnets.", "The remaining notes are on the crystal's structure and ground state.", "r²SCAN puts the magnetic metals Cr, Fe and Co too low in energy beside many of their compounds, so one that has been made can seem unstable, most of all where that element is among its competing phases.", "r²SCAN can give a metal moments that are too large, or that the real one lacks, and can choose the wrong order."], "values": {"resistivity_300K_microohm_cm": null}, "structure": {"cell": {"a": 6.115, "b": 3.433, "c": 7.19}, "sites": [["Ti", "4c", 0.0344, 0.25, 0.1691], ["Fe", "4c", 0.1356, 0.25, 0.5634], ["P", "4c", 0.2604, 0.25, 0.8688]], "relaxed_in": "r²SCAN", "starting_structure": "a calculated one from the Materials Project"}, "ground_state": {"method": "r²SCAN", "program": "dft", "energy_above_hull_meV_per_atom": 16, "magnetic_order": "antiferromagnetic"}, "notes_on_the_results": {"notes": ["No value is given. PBEsol loses its moments, so the response would be of another state than the ground state's. Either state may be the real one.", "The remaining notes are on the crystal's structure and ground state.", "The crystal lies 16 meV per atom above another structure of this formula, one from the Materials Project in space group P-62m."]}, "run_times": {"this_property": ["PBEsol single point, 2 runs (12 atoms): 8 s (60 k-points, spin-polarised) and 15 s (600 k-points) on 4 vCPUs (AMD EPYC).", "PBEsol single point (12 atoms, 600 k-points, spin-polarised): 18 s on 16 vCPUs (AMD EPYC).", "PBEsol relaxation, 2 runs (12 atoms): 5 s (280 k-points, 2 steps) and 20 s (270 k-points, spin-polarised, 9 steps) on 16 vCPUs (AMD EPYC).", "Together these used 13 vCPU-minutes."]}}